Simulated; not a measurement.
{"formula": "ZnMoO4", "space_group": "P-1", "property": "surface energy and band edges", "of": {"face": "(0 0 1)", "termination": "3 O, with Zn at 0.15 Å beneath it as cut"}, "method": {"name": "r²SCAN on a slab, with HSE06 for the band edges that are marked so", "program": "dft", "known_error": "In our tests on ten faces, ionisation energies were on average 0.4 eV off in HSE06 and 0.8 in r²SCAN, and up to 1.1 and 1.7 too low (MgO), and seven faces' affinities 0.3 and 0.4 eV off on average, and up to 0.9 and 1.2; the surface energy is untested."}, "notes": ["The cut breaks 7.0 Zn–O (2.03 to 2.06 Å) bonds per nm², for the two new faces together.", "The slab is bare and stoichiometric. A learned potential (PET-OMat) chose its cut and starting positions, from which r²SCAN relaxed it, with its middle held. A reconstruction may have been missed.", "The remaining notes are on the crystal's structure and ground state.", "In a wide-gap oxide of Ti, V, Nb, Ta, Mo or W, the gap in r²SCAN is typically 0 to 15% below the measured edge of absorption, by our tests."], "values": {"surface_energy_J_per_m2": 0.37, "ionisation_energy_eV": 8.0, "electron_affinity_eV": 4.1, "ionisation_energy_hse06_eV": 8.87, "electron_affinity_hse06_eV": 3.77, "gap_at_face_eV": 3.9, "tensile_surface_stress_averaged_over_directions_N_per_m": -0.2, "outer_atoms_move_out_from_slab_middle_A": {"O": -0.01}}, "structure": {"cell": {"a": 6.955, "b": 8.34, "c": 9.695, "alpha": 96.58, "beta": 107.02, "gamma": 101.71}, "sites": [["Zn", "2i", 0.0322, 0.1144, 0.2877], ["Zn", "2i", 0.2537, 0.6952, 0.9099], ["Zn", "2i", 0.4662, 0.3056, 0.512], ["Mo", "2i", 0.0226, 0.2964, 0.625], ["Mo", "2i", 0.3003, 0.3969, 0.1602], ["Mo", "2i", 0.4943, 0.0108, 0.2433], ["O", "2i", 0.0221, 0.123, 0.7141], ["O", "2i", 0.0487, 0.2681, 0.1432], ["O", "2i", 0.1425, 0.2723, 0.4837], ["O", "2i", 0.1523, 0.4805, 0.7531], ["O", "2i", 0.2347, 0.7005, 0.4612], ["O", "2i", 0.2546, 0.5619, 0.0725], ["O", "2i", 0.2643, 0.867, 0.7625], ["O", "2i", 0.3396, 0.9048, 0.0699], ["O", "2i", 0.3507, 0.1372, 0.3181], ["O", "2i", 0.441, 0.289, 0.0768], ["O", "2i", 0.4467, 0.4775, 0.3501], ["O", "2i", 0.4501, 0.135, 0.6465]], "relaxed_in": "r²SCAN", "starting_structure": "a measured one from the Crystallography Open Database", "slab": {"atoms": 108, "thickness_A": 27.3, "surface_cell": {"a": 6.95, "b": 8.34, "gamma": 101.7}}}, "ground_state": {"method": "r²SCAN", "program": "dft", "energy_above_hull_meV_per_atom": 0, "magnetic_order": "none"}, "run_times": {"this_property": ["The learned potential PET-OMat, first guess at the structure, which DFT may not use (36 atoms): 10 s on 4 vCPUs (Intel Xeon).", "The learned potential PET-OMat, screening and relaxations of candidate slabs, 3 runs (at most 128 atoms): from 2.7 min (1 face) to 18 min (13 faces) on 16 vCPUs (AMD EPYC), summing to 25 min.", "r²SCAN relaxation in a fixed cell, 8 runs (6 k-points, cell with vacuum): from 2.8 min (72 atoms, 5 steps) to 12 min (108 atoms, 6 steps) on 16 vCPUs (AMD EPYC), summing to 47 min.", "r²SCAN single point, 16 runs: from 11 s (36 atoms, 24 k-points) to 3.1 min (108 atoms, 9 k-points, cell with vacuum) on 16 vCPUs (AMD EPYC), summing to 18 min.", "r²SCAN single point with band energies, 5 runs: from 13 s (36 atoms, 18 k-points, bands at 1 k-point) to 12 min (108 atoms, 9 k-points, bands at 17 k-points, cell with vacuum) on 16 vCPUs (AMD EPYC), summing to 29 min.", "r²SCAN single point with band energies (36 atoms, 12 k-points, bands at 1 k-point): 19 s on 4 vCPUs (AMD EPYC).", "HSE06 single point with band energies (36 atoms, 12 k-points, bands at 4 k-points): 5.3 min on 16 vCPUs (AMD EPYC).", "HSE06 single point, 2 runs (72 atoms, 4 k-points, cell with vacuum): 15 to 16 min each on 32 vCPUs (AMD EPYC).", "HSE06 single point, 2 runs (72 atoms, 4 k-points, cell with vacuum): 43 to 72 min each on 16 vCPUs (AMD EPYC).", "Together these used 80 vCPU-hours.", "These runs were for 4 cuts of its faces together."]}}